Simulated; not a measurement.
{"formula": "Ti3NiAl2N", "space_group": "Fd-3m", "property": "orbital make-up of the electronic states", "method": {"name": "r²SCAN, with Löwdin's projections of the states", "program": "our DFT code", "known_error": "In our tests on 61 crystals, our DFT code and VASP agreed within 0.05 eV on a centre and 1 point on a share nine times in ten, but another choice of orbitals often changes a share by 10 to 60% of itself, and typically moves a centre by 0.1 eV, or by 0.3 for an early metal's d and 0.7 for a metal's p."}, "notes": ["Our DFT code projects the states on free atoms' orbitals, made orthogonal by Löwdin's method, and our own script averages over energy, so counts and shares are approximate.", "A shell's centre is the mean energy of the middle 80% of its filled states, over all its element's atoms, and its marks are the means around their 10% and 90% points. Its count includes its share of the bonds, so a formally empty shell has one too.", "What a shell has below the lowest energy that is counted, as in the 2s bands of N, O and F, is left out, so its count can be short.", "Energies are from the Fermi level, and states are counted down to −12 eV. A shell may have gaps between its marks, so its centre is a mean and needn't be a level. Weight in a distant band can pull a mark far out, and the centre too.", "Densities of states are of both spins, and are converged to about 5%, except beside narrow peaks and in dips. Those at the Fermi level are averaged over about 0.1 eV, so beside a steep edge they take in its tail.", "The rest of the states lies in shells that aren't named, such as most elements' outer s, or in no orbital, as between the atoms. Most metals' empty p shells aren't projected on, so their neighbours' counts and shares take in part of that weight."], "structure": {"origin_choice": 2, "cell": {"a": 11.318}, "sites": [["Ti", "48f", 0.4397, 0.125, 0.125], ["Ni", "16c", 0, 0, 0], ["Al", "32e", 0.2074, 0.2074, 0.2074], ["N", "16d", 0.5, 0.5, 0.5]], "relaxed_in": "r²SCAN", "starting_structure": "a measured one from the Crystallography Open Database"}, "values": {"filled_shells": {"Ti 3d": {"electrons_per_atom": 2.8, "centre_eV": -1.96, "lower_mark_eV": -5.3, "upper_mark_eV": -0.3}, "Ni 3d": {"electrons_per_atom": 8.8, "centre_eV": -2.38, "lower_mark_eV": -3.5, "upper_mark_eV": -1.3}, "Al 3p": {"electrons_per_atom": 2.6, "centre_eV": -3.11, "lower_mark_eV": -6.9, "upper_mark_eV": -0.7}, "N 2p": {"electrons_per_atom": 4.1, "centre_eV": -5.05, "lower_mark_eV": -6.2, "upper_mark_eV": -3.7}}, "states_at_the_fermi_level_per_eV_per_atom": 0.3, "mean_states_per_eV_per_atom_in_ranges_from_the_fermi_level": {"−1.5 to 0 eV": 0.72, "−0.3 to 0 eV": 0.65, "0 to 0.3 eV": 0.5, "0 to 1.5 eV": 0.57}, "shares_at_the_fermi_level_percent": {"Ti 3d": 75, "Al 3p": 11, "Ni 3d": 8, "N 2p": 1, "the rest": 5}, "states_at_the_fermi_level_per_eV_per_atom_of_its_element": {"Ti 3d": 0.53, "Ni 3d": 0.17, "Al 3p": 0.12, "N 2p": 0.021}}, "ground_state": {"method": "r²SCAN", "program": "our DFT code", "energy_above_hull_meV_per_atom": 0, "magnetic_order": "none"}, "notes_on_the_results": {"notes": ["Within 1.5 eV of the Fermi level the density of states, per eV and atom and averaged over about 0.1 eV, is highest (1.04) at −1.45 eV. It stays above half of that from −2.88 to −0.78 eV. Within 1.5 eV of the Fermi level it is lowest (0.30) at the Fermi level."]}, "run_times": {"this_property": ["Our DFT code, r²SCAN single point with density of states (28 atoms, 6×6×6 k-mesh, 10×10×10 k-mesh for the density of states): 20 s on 16 vCPUs (AMD EPYC)."]}}